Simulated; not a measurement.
{"formula": "CoCrSe4", "space_group": "P2/m", "property": "one free layer's structure and bands, and the energy to peel it off the crystal", "method": {"name": "r²SCAN+rVV10", "program": "dft", "known_error": "Layers with moments or a Hubbard U are all but untested against measurement, and in our tests of r²SCAN+rVV10 on others its exfoliation energies lay within the wide scatter of measurements for three crystals and 35% under the one measurement for a fourth, and of gapless layers only graphene has been compared, whose work function it put 0.3 eV too low."}, "notes": ["Energies are for each Å² that the layer has in the crystal.", "The layer's values leave out spin–orbit coupling.", "The free layer keeps the order of spins that it has within the crystal, and no other was tried.", "r²SCAN can give a metal moments that the real one lacks, so the layer's may be false, and so may the bands that it has with them.", "The shortest contact between the crystal's layers is Se–Se.", "The layer was relaxed with about 14 Å of vacuum between its images, keeping its symmetry, and wasn't tested for distortions or unstable vibrations. Its cell is converged to about 0.3% by its stress, with any steps made between relaxations in fixed cells.", "The space group and the ground state are the bulk crystal's, as are the sizes of the errors in the later notes, though their warnings about the method hold for the layer too.", "The remaining notes are on the crystal's structure and ground state.", "Without a U, r²SCAN+rVV10 can turn an insulating sulfide or selenide with moments into a metal, as r²SCAN did GaV₄S₈ in our tests, though most such metals had no gap in HSE06 either.", "r²SCAN+rVV10 can give a metal moments that are too large, or that the real one lacks, and can choose the wrong order."], "caution": "Some of these results are doubtful; see the notes after them.", "structure": {"free_layer": {"layer_group_in_its_standard_setting": "p2/m11", "cell": {"a": 3.383, "b": 5.714, "gamma": 90.0}, "columns": ["element", "x", "y", "height_Å", "moment_within_its_sphere_μB"], "atoms": [["Co", 0.0, 0.0, 0.0, 0.41], ["Cr", 0.5, 0.5, 0.0, 2.55], ["Se", 0.0, 0.6743, -1.503, -0.08], ["Se", 0.5, 0.1504, -1.433, -0.07], ["Se", 0.5, 0.8496, 1.433, -0.07], ["Se", 0.0, 0.3257, 1.503, -0.08]], "relaxed_in": "r²SCAN+rVV10"}, "bulk_crystal": {"cell": {"a": 5.473, "b": 3.491, "c": 5.982, "beta": 89.73}, "sites": [["Co", "1a", 0, 0, 0], ["Cr", "1f", 0, 0.5, 0.5], ["Se", "2m", 0.2572, 0, 0.6739], ["Se", "2n", 0.2408, 0.5, 0.1506]], "relaxed_in": "r²SCAN+rVV10", "starting_structure": "a calculated one from the Alexandria database"}}, "values": {"exfoliation_energy_meV_per_Å2": 27.6, "exfoliation_energy_meV_per_atom": 96, "exfoliation_energy_without_relaxing_the_layer_meV_per_Å2": 36.1, "layer_band_gap_eV": 0.0, "layer_states_at_fermi_level_per_eV_per_atom": 0.53, "layer_work_function_eV": 5.8, "layer_magnetic_order": "ferromagnetic", "layer_net_moment_μB_per_formula_unit": 2.76, "layer_thickness_between_outermost_nuclei_Å": 3.01, "layer_strain_when_freed_percent": {"least": -4.5, "greatest": -3.1}, "layer_spacing_in_the_crystal_Å": 5.47, "shortest_contact_between_layers_Å": 3.35}, "ground_state": {"method": "r²SCAN+rVV10", "program": "dft", "energy_above_hull_meV_per_atom": 82, "magnetic_order": "ferromagnetic"}, "notes_on_the_results": {"notes": ["The layer's energy falls unusually far as it relaxes. That may mean that its electrons have settled in another state than the crystal's, and then its values are false."]}, "run_times": {"this_property": ["r²SCAN+rVV10 single point, 11 runs (6 atoms, spin-polarised): from 17 s (160 k-points, cell with vacuum) to 70 s (1,920 k-points) on 16 vCPUs (AMD EPYC), summing to 7.7 min.", "r²SCAN+rVV10 relaxation in a fixed cell, 6 runs (6 atoms, 160 k-points, spin-polarised, cell with vacuum, 4 steps): 12 to 24 s each on 16 vCPUs (AMD EPYC), summing to 1.9 min.", "r²SCAN+rVV10 single point with band energies (6 atoms, 160 k-points, bands at 212 k-points, spin-polarised, cell with vacuum): 26 s on 16 vCPUs (AMD EPYC).", "Together these used 2.7 vCPU-hours."]}}